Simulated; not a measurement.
{"formula": "PdIrTe3", "space_group": "Cmc2_1", "property": "band gap", "method": {"name": "HSE06, without phonons or spin–orbit coupling", "program": "dft", "known_error": "In our tests HSE06 closed several narrow gaps, of up to 0.3 eV, and an optical one of 0.75 eV. A zero can also be false where the real crystal has a lower symmetry."}, "notes": ["The calculation keeps the crystal's symmetry, so it could miss a gap that needs orbitals or charges to order, or atoms to pair."], "values": {"band_gap_eV": 0.0, "band_gap_with_spin_orbit_eV": null}, "structure": {"cell": {"a": 4.052, "b": 21.007, "c": 5.511}, "sites": [["Pd", "4a", 0, 0.0184, 0], ["Ir", "4a", 0, 0.3249, 0.0086], ["Te", "4a", 0, 0.1294, 0.2441], ["Te", "4a", 0, 0.2119, 0.7956], ["Te", "4a", 0, 0.444, 0.1996]], "relaxed_in": "r²SCAN", "starting_structure": "a calculated one from the Alexandria database"}, "ground_state": {"method": "r²SCAN", "program": "dft", "energy_above_hull_meV_per_atom": 42, "band_gap_eV": 0.0, "band_gap_with_spin_orbit_eV": 0.0, "magnetic_order": "none"}, "notes_on_the_results": {"notes": ["HSE06 with spin–orbit coupling wasn't run, since so plain a metal would have no gap with it either."]}, "run_times": {"this_property": ["HSE06 single point with band energies (10 atoms, 100 k-points, bands at 12 k-points): 65 s on 16 vCPUs (AMD EPYC).", "HSE06 single point (10 atoms, 100 k-points): 37 s on 16 vCPUs (AMD EPYC).", "Together these used 27 vCPU-minutes."]}}